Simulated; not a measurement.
{"formula": "Sr2PtTiO6", "space_group": "P2_1/c", "property": "refractive index and optical absorption", "method": {"name": "r²SCAN by independent particles, moved to HSE06's gap, without excitons, local fields, phonons or spin–orbit coupling", "program": "dft", "known_error": "In our tests on 54 crystals with direct gaps over 1.2 eV, it missed the refractive index measured below the gap by 3% on average, while Abbe numbers were about a quarter too high, and absorption near the edge was often only half the measured."}, "notes": ["If p, d or f levels of Pt form a band edge, spin–orbit coupling mixes them, which can brighten a weak or forbidden transition, though not one that parity forbids.", "If this gap lies between the filled and the empty d levels of Pt, excitations within that shell can absorb light far below it.", "The onsets share the error of HSE06's gap. We have no test on such crystals, and in our tests on nine compounds of Pd, Pt or Ir without moments, none an oxide, fluoride or chloride, HSE06 missed the measured gap by 0.3 eV on average, either way.", "The remaining notes are on the crystal's structure and ground state.", "In our tests on compounds of Rh, Ir, Pd, Pt or Au with oxygen or a halogen, the gap in r²SCAN was typically 30 to 50% narrower than HSE06's, which may itself be too wide.", "With spin–orbit coupling a gap in r²SCAN is usually too narrow, so it needn't be nearer the real one than the gap without."], "caution": "Some of these results are doubtful; see the notes after them.", "values": {"refractive_index_at_long_wavelengths": 2.36, "electronic_permittivity": 5.57, "refractive_index_at_589_nm": 2.48, "refractive_index_at_589_nm_by_polarisation": {"along b": 2.48, "at 7° from c": 2.48, "nearly perpendicular to the bc plane": 2.49}, "birefringence_at_long_wavelengths": 0.012, "birefringence_at_589_nm": 0.013, "abbe_number": null, "onset_of_direct_absorption_at_1_per_μm_eV": 2.84, "onset_above_band_gap_eV": 0.19, "onset_of_direct_absorption_at_10_per_μm_eV": 3.81, "direct_absorption_at_589_nm_per_μm": 0, "efficiency_of_an_ideal_solar_cell_0.5_μm_thick_by_direct_absorption_percent": 6.3}, "structure": {"cell": {"a": 5.576, "b": 5.534, "c": 9.616, "beta": 125.42}, "sites": [["Sr", "4e", 0.2515, 0.0105, 0.7497], ["Pt", "2a", 0, 0, 0], ["Ti", "2d", 0.5, 0, 0.5], ["O", "4e", 0.2074, 0.0019, 0.2536], ["O", "4e", 0.2614, 0.7305, 0.024], ["O", "4e", 0.2941, 0.2365, 0.0241]], "relaxed_in": "r²SCAN", "starting_structure": "a guess, made by putting other elements into another crystal's structure, and relaxing or resizing it with learned potentials"}, "ground_state": {"method": "r²SCAN", "program": "dft", "energy_above_hull_meV_per_atom": 0, "magnetic_order": "none"}, "notes_on_the_results": {"notes": ["Every transition is moved up by 1.21 eV, which makes the least direct gap 2.65 eV, as in HSE06. That is also its band gap.", "The transition across r²SCAN's least direct gap, at Γ, is forbidden or nearly so: its Kane energy 2|p|²/m is under 0.01 eV. The first transition at that point whose mean Kane energy is 1 eV or more lies 1.49 eV higher.", "The polarisations' onsets lie close together: their spread, from where one reaches 1 per μm to where all do, is 0.04 eV.", "Up to 10 eV, the mean ε₂, smoothed by 0.1 eV, has peaks of 8.2 at 4.6 eV, 7.1 at 6.1 eV, 6.7 at 6.8 eV and 3.5 at 8.5 eV.", "The mean index rises by 0.1146 from 656 to 486 nm, for an Abbe number of 12.9, which doesn't count, since the crystal absorbs at or near those wavelengths.", "Sunlight (AM1.5G) offers 4.5 mA/cm² above the band gap of 2.65 eV, of which a film 500 nm thick on a mirror, with no reflection at its front, absorbs 2.9. With only the radiative loss of a perfect absorber with that gap, a film's efficiency would be 6.3%.", "Spin–orbit coupling, which is left out, narrows the least direct gap by 0.07 eV, and may move the onsets by as much."]}, "run_times": {"this_property": ["HSE06 single point with band energies (20 atoms, 75 k-points, bands at 9 k-points): 43 s on 16 vCPUs (AMD EPYC).", "r²SCAN single point with independent-particle optics (20 atoms, 72 k-points, 36-point k-mesh for the optics, 181 bands, k·p interpolation between the k-points): 1.7 min on 4 vCPUs (AMD EPYC).", "r²SCAN single point with independent-particle optics (20 atoms, 72 k-points, 1 k-point for the optics, 66 empty bands): 30 s on 4 vCPUs (AMD EPYC).", "Together these used 20 vCPU-minutes."]}}